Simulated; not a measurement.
{"formula": "ScPd2ZnAl2", "space_group": "P-3m1", "property": "relaxed structure and formation energy", "method": {"name": "r²SCAN", "program": "dft", "known_error": "On alloys and other crystals with few anions or none in our tests, it missed measured formation enthalpies by 0.05 eV per atom and volumes by 1.5% on average. Its competing phases and elements may have used any of our builds. Put on one zero, their energies agreed within 0.13 meV per atom in nine of ten, but about one magnetic run in fifty ended in another state."}, "notes": ["A learned potential took the relaxation's first steps, and DFT finished it. No distortion of lower symmetry was looked for, except any that an order of spins or orbitals brings, so the crystal may be unstable against one.", "The hull is built from a list of measured and predicted phases of these elements, in the same method. Most of those were relaxed by a learned potential and then loosely by DFT, which in a few left the potential's cell as it was.", "In our tests the cohesive energies of 22 transition metals missed by 0.4 eV per atom on average, and a compound carries its elements' errors in proportion.", "The states at the Fermi level are averaged over about 0.1 eV.", "Our list of phases has no other structure of this formula, so none was compared."], "values": {"formation_energy_eV_per_atom": -0.695, "energy_above_hull_meV_per_atom": 94, "cohesive_energy_eV_per_atom": 4.18, "band_gap_eV": 0.0, "states_at_fermi_level_per_eV_per_atom": 0.42, "unenhanced_sommerfeld_coefficient_mJ_per_K2_per_mol_of_atoms": 0.98, "density_g_per_cm3": 6.54, "volume_Å3_per_atom": 15.96, "magnetic_order": "none", "dimensions_of_bonding": 3, "is_polar": false, "nearest_neighbours_Å": {"Pd–Al": 2.51, "Zn–Al": 2.8, "Sc–Zn": 2.92}, "neighbours": {"Sc": "2 Zn at 2.92 Å, 6 Pd at 2.95 Å and 6 Al at 3.03 Å", "Pd": "5 Al (3 at 2.51, 1 at 2.61 and 1 at 3.24 Å), 3 Zn at 2.86 Å and 3 Sc at 2.95 Å", "Zn": "6 Al at 2.80 Å, 6 Pd at 2.86 Å and 2 Sc at 2.92 Å", "Al": "5 Pd (3 at 2.51, 1 at 2.61 and 1 at 3.24 Å), 3 Zn at 2.80 Å and 3 Sc at 3.03 Å"}, "shortest_distances_of_other_pairs_Å": {"Al–Al": 3.52, "Pd–Pd": 3.72}, "lowest_mixture_of_other_formulas": [{"formula": "PdAl", "space_group": "P2_13", "share_of_atoms": 0.444, "formation_energy_eV_per_atom": -0.926, "structure_is_from": "the Materials Project"}, {"formula": "ScPdAl", "space_group": "Pnma", "share_of_atoms": 0.333, "formation_energy_eV_per_atom": -0.893, "structure_is_by_analogy": true}, {"formula": "ScZn3", "space_group": "Pnma", "share_of_atoms": 0.222, "formation_energy_eV_per_atom": -0.359, "structure_is_by_analogy": true}], "energy_above_that_mixture_meV_per_atom": 94}, "structure": {"cell": {"a": 4.348, "c": 5.848}, "sites": [["Sc", "1a", 0, 0, 0], ["Pd", "2d", "1/3", "2/3", 0.2648], ["Zn", "1b", 0, 0, 0.5], ["Al", "2d", "1/3", "2/3", 0.7109]], "relaxed_in": "r²SCAN", "before_relaxation": {"source": "a calculated one from the Alexandria database", "space_group": "P-3m1", "cell": {"a": 4.393, "c": 5.826}, "sites": [["Sc", "1a", 0, 0, 0], ["Pd", "2d", "1/3", "2/3", 0.2617], ["Zn", "1b", 0, 0, 0.5], ["Al", "2d", "1/3", "2/3", 0.7192]]}}, "notes_on_the_results": {"notes": ["The formation energy is relative to hcp Sc (ferromagnetic in r²SCAN, unlike the real metal; the moments lower that metal by about 40 meV per Sc atom), fcc Pd (ferromagnetic in r²SCAN, unlike the real metal; the moments lower that metal by about 10 meV per Pd atom), hcp Zn and fcc Al.", "No lower state came from starting with parallel or opposed spins."]}, "run_times": {"relaxation_and_ground_state": ["The learned potential PET-MAD, first guess at the structure, which DFT may not use (6 atoms): 28 s on 4 vCPUs (Intel Xeon).", "r²SCAN single point, 7 runs: from 5 s (6 atoms, 384 k-points, spin-polarised, light settings) to 14 s (12 atoms, 192 k-points, spin-polarised, light settings) on 4 vCPUs, summing to 66 s.", "r²SCAN single point, 2 runs (12 atoms, 192 k-points, spin-polarised, light settings): 8 s each on 16 vCPUs (AMD EPYC).", "r²SCAN relaxation (6 atoms, 525 k-points, 5 steps): 22 s on 4 vCPUs (Intel Xeon).", "r²SCAN single point with band energies (6 atoms, 486 k-points, bands at 231 k-points): 13 s on 4 vCPUs (Intel Xeon).", "Together these used 13 vCPU-minutes."]}}